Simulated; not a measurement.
{"formula": "Ba8Pd3Au2", "space_group": "Cmmm", "property": "electric field gradients and quadrupole couplings", "method": {"name": "r²SCAN", "program": "our DFT code", "known_error": "These runs use's own PAW data, which differ from the ground state's."}, "notes": ["The gradients are for atoms at rest. Vzz is the tensor's principal value of largest size. A coupling is the size of eQVzz/h, for the isotope's tabulated quadrupole moment Q (Stone, IAEA, INDC(NDS)-0833, 2021). A site's number counts its element's sites in the structure's order.", "Spin–orbit coupling is left out, which can move the gradients at and beside Au. In our tests it moved some heavy elements' by next to nothing, and Bi's in Bi₂Se₃ by over half."], "caution": "Some of these results are doubtful; see the notes after them.", "structure": {"cell": {"a": 11.084, "b": 15.725, "c": 5.535}, "sites": [["Ba", "4i", 0, 0.1222, 0], ["Ba", "4i", 0, 0.3816, 0], ["Ba", "8q", 0.2444, 0.3796, 0.5], ["Pd", "2c", 0.5, 0, 0.5], ["Pd", "4g", 0.2447, 0, 0], ["Au", "4j", 0, 0.2468, 0.5]], "relaxed_in": "r²SCAN", "starting_structure": "a calculated one from the Alexandria database"}, "values": {"sites": {"Ba1": {"Vzz_1e21_V_per_m2": 0.97, "asymmetry": 0.45, "isotope": "137Ba", "quadrupole_coupling_size_MHz": 5.54, "highest_NQR_line_MHz": 2.86}, "Ba2": {"Vzz_1e21_V_per_m2": 3.45, "asymmetry": 0.76, "isotope": "137Ba", "quadrupole_coupling_size_MHz": 19.7, "highest_NQR_line_MHz": 10.7}, "Ba3": {"Vzz_1e21_V_per_m2": -3.67, "asymmetry": 0.22, "isotope": "137Ba", "quadrupole_coupling_size_MHz": 21.0, "highest_NQR_line_MHz": 10.6}, "Pd1": {"Vzz_1e21_V_per_m2": -0.39, "asymmetry": 0.91, "isotope": "105Pd", "quadrupole_coupling_size_MHz": 6.23, "highest_NQR_line_MHz": 1.67}, "Pd2": {"Vzz_1e21_V_per_m2": null}, "Au": {"Vzz_1e21_V_per_m2": 2.77, "asymmetry": 0.1, "Vzz_axis": "along b", "isotope": "197Au", "quadrupole_coupling_size_MHz": 36.6, "highest_NQR_line_MHz": 18.3}}}, "ground_state": {"method": "r²SCAN", "program": "our DFT code", "energy_above_hull_meV_per_atom": 34, "magnetic_order": "none"}, "notes_on_the_results": {"notes": ["In 10²¹ V/m², Vzz comes out as −0.04 (asymmetry 0.91) at Pd2. That isn't given as a value, since it changes much with the k-points.", "At Au, a coarser mesh of k-points changes the gradient by 7%.", "By Löwdin's projections in our DFT code, Au's d orbitals hold 9.70 electrons, and dxy + dx²−y² − (dxz + dyz)/2 − dz² is 0.00, with z along the axis of Vzz. These counts move charge from anions to cations, so they compare only between sites with like neighbours, and to about 0.03 electron. A positive imbalance makes Vzz more positive, but uneven p orbitals, which aren't counted, often outweigh it.", "The gradient at Pd1 is what is left of large parts that cancel. In our repeats of gradients over 0.3 × 10²¹ V/m² that passed our other checks, our DFT code's and VASP's sizes differed by over a quarter at 3 of 36 sites of Pd.", "The gradient at Au is less sure than the known error says. Those of linear gold(I) were 11 to 38% too small, and those of square-planar gold(III) up to 1.9 mm/s off, most of all where the measured one is near zero.", "At Ba1, Ba2, Ba3 and Pd1, a coarser mesh of k-points may change the gradient by up to a quarter, or by 0.04 × 10²¹ V/m² where it is small.", "Where the asymmetry is near 1, Vzz's sign and axis say little."]}, "run_times": {"this_property": ["Our DFT code, r²SCAN single point with electric field gradients (13 atoms, 384 k-points): 56 s on 4 vCPUs (Intel Xeon).", "Our DFT code, r²SCAN single point with electric field gradients on a coarser k-mesh as a check (13 atoms, 225 k-points): 49 s on 4 vCPUs (Intel Xeon).", "Our DFT code, r²SCAN single point (13 atoms, 225 k-points): 20 s on 16 vCPUs (AMD EPYC).", "Together these used 12 vCPU-minutes."]}}